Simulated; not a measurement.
{"formula": "Fe2MnSi", "space_group": "Fm-3m", "property": "relaxed structure and ground state", "method": {"name": "revPBE", "program": "dft", "in_general": "The crystal is relaxed with density functional theory in a plane-wave PAW code, using revPBE, a GGA functional, with spin. DFT starts from a learned potential's guess (PET-MAD or PET-OMat) where that lies near the starting structure, and from the starting structure too where the guess goes far. A few collinear magnetic orders are tried wherever a moment survives, and the relaxation keeps the starting symmetry unless such an order lowers it. All this is at 0 K, for perfectly ordered crystals, without zero-point energy, spin–orbit coupling, a Hubbard U or long-range dispersion forces."}, "caution": "Some of these results are doubtful; see the notes after them.", "values": {"volume_Å3_per_atom": 11.1, "density_g_per_cm3": 7.28, "formation_energy_eV_per_atom": -0.313, "band_gap_eV": 0.0, "magnetic_order": "antiferromagnetic", "net_spin_moment_μB_per_formula_unit": 0.0, "largest_atomic_spin_moment_μB": 2.51}, "structure": {"cell": {"a": 5.621}, "sites": [["Fe", "8c", 0.25, 0.25, 0.25], ["Mn", "4a", 0, 0, 0], ["Si", "4b", 0.5, 0.5, 0.5]], "relaxed_in": "revPBE", "starting_structure": "a calculated one from the Materials Project", "before_relaxation": {"space_group": "Fm-3m", "cell": {"a": 5.547}, "sites": [["Fe", "8c", 0.25, 0.25, 0.25], ["Mn", "4a", 0, 0, 0], ["Si", "4b", 0.5, 0.5, 0.5]]}}, "notes_on_the_results": {"notes": ["Relaxed Fe₂MnSi: space group Fm-3m, 4 atoms in the primitive cell, 11.10 Å³ per atom, 7.28 g/cm³", "Neighbours: Fe has 4 Mn at 2.43 Å, 4 Si at 2.43 Å and 6 Fe at 2.81 Å. Mn has 8 Fe at 2.43 Å and 6 Si at 2.81 Å. Si has 8 Fe at 2.43 Å and 6 Mn at 2.81 Å. The shortest Mn–Mn distance is 3.97 Å and Si–Si 3.97 Å.", "Formation energy: −0.313 eV per atom, from ferromagnetic bcc Fe (space group Im-3m), α-Mn (space group I-43m, taken as ferrimagnetic, unlike the real metal) and Si (space group Fd-3m).", "Magnetism: antiferromagnetic, with no net moment. Spins are opposed in 1/4 of the Fe–Mn pairs at 2.43 Å and in half of the Fe–Fe pairs at 2.81 Å. The moments within atomic spheres, whose radii are about 0.4 of each atom's shortest bond and so grow with it, are Fe ±0.61, Mn ±2.51 μB.", "This is the lowest state found from 13 collinear starts. On the structure relaxed from parallel spins, rougher runs with fewer k-points give the states these energies in meV per Fe or Mn atom, by the share of Mn–Mn pairs that are opposed: this order (half at 3.97 Å), −9.6; parallel, 0; 2/3 at 3.97 Å, +24; no moments, +330. With each relaxed and with the full k-points, this state lies 13.4 meV per Fe or Mn atom below parallel spins.", "This order shifts atoms by up to 0.03 Å, which is averaged out in the structure above.", "Band gap (revPBE): none, so it is a metal. The density of states at the Fermi level, averaged over about 0.1 eV, is 0.77 per eV per atom."]}, "run_times": {"this_calculation": ["revPBE single point, 17 runs: from 3 s (4 atoms, 9×9×9 k-mesh, spin-polarised, light settings) to 18 s (8 atoms, 972 k-points, spin-polarised) on 4 vCPUs (Intel Xeon), summing to 2.1 min.", "revPBE single point (8 atoms, 2,916 k-points, spin-polarised): 27 s on 16 vCPUs (Intel Xeon).", "revPBE relaxation, 2 runs (4 atoms, spin-polarised): 7 s (1,024 k-points, 6 steps) and 11 s (17×17×17 k-mesh, 2 steps) on 4 vCPUs (Intel Xeon).", "revPBE relaxation, 5 runs (spin-polarised): from 5 s (8 atoms, 500 k-points, 5 steps) to 8 s (8 atoms, 392 k-points, 7 steps) on 16 vCPUs, summing to 31 s.", "revPBE single point, 2 runs (spin-polarised, light settings): 21 s (8 atoms, 512 k-points) and 22 s (4 atoms, 864 k-points) on 4 vCPUs (Intel Xeon).", "revPBE single point with band energies (8 atoms, 2,916 k-points, bands at 266 k-points, spin-polarised): 10 s on 16 vCPUs (AMD EPYC).", "Together these used 31 vCPU-minutes."]}}